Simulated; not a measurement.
{"formula": "WP", "space_group": "P-6m2", "property": "orbital make-up of the electronic states", "method": {"name": "r²SCAN, with Löwdin's projections of the states", "program": "our DFT code", "known_error": "In our tests on 61 crystals, our DFT code and VASP agreed within 0.05 eV on a centre and 1 point on a share nine times in ten, but another choice of orbitals often changes a share by 10 to 60% of itself, and typically moves a centre by 0.1 eV, or by 0.3 for an early metal's d and 0.7 for a metal's p."}, "notes": ["Our DFT code projects the states on free atoms' orbitals, made orthogonal by Löwdin's method, and our own script averages over energy, so counts and shares are approximate.", "A shell's centre is the mean energy of the middle 80% of its filled states, over all its element's atoms, and its marks are the means around their 10% and 90% points. Its count includes its share of the bonds, so a formally empty shell has one too.", "Energies are from the Fermi level, and states are counted down to −17 eV. A shell may have gaps between its marks, so its centre is a mean and needn't be a level. Weight in a distant band can pull a mark far out, and the centre too.", "Densities of states are of both spins, and are converged to about 5%, except beside narrow peaks and in dips. Those at the Fermi level are averaged over about 0.1 eV, so beside a steep edge they take in its tail.", "The rest of the states lies in shells that aren't named, such as most elements' outer s, or in no orbital, as between the atoms. Most metals' empty p shells aren't projected on, so their neighbours' counts and shares take in part of that weight.", "These states are calculated without spin–orbit coupling, which would split W 5d."], "structure": {"cell": {"a": 3.232, "c": 3.195}, "sites": [["W", "1a", 0, 0, 0], ["P", "1d", "1/3", "2/3", 0.5]], "relaxed_in": "r²SCAN", "starting_structure": "a calculated one from the Alexandria database"}, "values": {"filled_shells": {"W 5d": {"electrons_per_atom": 5.3, "centre_eV": -3.82, "lower_mark_eV": -8.8, "upper_mark_eV": -0.8}, "P 3p": {"electrons_per_atom": 3.5, "centre_eV": -5.51, "lower_mark_eV": -8.0, "upper_mark_eV": -2.9}}, "states_at_the_fermi_level_per_eV_per_atom": 0.36, "mean_states_per_eV_per_atom_in_ranges_from_the_fermi_level": {"−1.5 to 0 eV": 0.32, "−0.3 to 0 eV": 0.44, "0 to 0.3 eV": 0.32, "0 to 1.5 eV": 0.38}, "shares_at_the_fermi_level_percent": {"W 5d": 84, "P 3p": 10, "the rest": 6}, "states_at_the_fermi_level_per_eV_per_atom_of_its_element": {"W 5d": 0.6, "P 3p": 0.07}}, "ground_state": {"method": "r²SCAN", "program": "our DFT code", "energy_above_hull_meV_per_atom": 0, "magnetic_order": "none"}, "notes_on_the_results": {"notes": ["Within 1.5 eV of the Fermi level the density of states, per eV and atom and averaged over about 0.1 eV, is highest (0.76) at the upper end of that range. Within 1.5 eV of the Fermi level it is lowest (0.13) at −1.30 eV.", "The remaining notes are on the crystal's structure and ground state.", "An estimate puts this formula's other structure higher. It rests on a stored DFT result in our DFT code's r²SCAN."]}, "run_times": {"this_property": ["Our DFT code, r²SCAN single point with density of states (2 atoms, 1,859 k-points, 11,109-point k-mesh for the density of states): 7 s on 4 vCPUs (AMD EPYC)."]}}